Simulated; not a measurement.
{"material": "amorphous Al₅₉Si₂₆Zr₁₅ oxide", "nominal_atomic_percent": {"Al": 21.81, "O": 63.03, "Si": 9.61, "Zr": 5.55}, "how_its_cells_were_made": "The learned potential PET-MAD-S 1.6 cooled 6 melts of about 100 atoms (starting temperature 3600 to 4000 K) at 79 to 87 K/ps, with its pressure corrected to DFT's, to 45% of their starting temperature, and then to 300 K in a few ps. VASP, in r²SCAN+rVV10 without spin, then relaxed each glass's atoms and volume at 0 K. Springs kept the hot anions from pairing. So fast a quench leaves more disorder than a real glass has, and the composition may really crystallise or unmix.", "cells": 6, "density": {"method": "The volume that VASP's r²SCAN+rVV10 gave after the learned potential's quench.", "known_error": "It was 4% from the measured density (root mean square) in 45 oxide glasses and dense films.", "g_per_cm3": 3.35}, "thermal_conductivity": {"method": "Calculated by the harmonic theory of Allen and Feldman, in r²SCAN+rVV10 without spin, by our plane-wave PAW DFT code. That relaxed each cell's atoms again at its volume, to 0.003 eV/Å, and found its force constants by perturbation theory, at 500 eV and Γ. They were interpolated to 4×4×4 wavevectors, with the long-ranged forces of the Born charges. A mode's diffusivity sums its couplings to the others by the heat flux, and we gave that sum's delta function a Gaussian's standard deviation of 1.4 to 1.5 meV, which is four spacings of the lower half of the modes. The modes have Bose–Einstein statistics, and the structure is frozen at every temperature. Anharmonicity, the long free paths of sound waves, any electrons' heat and a film's interfaces are left out.", "known_error": "It usually reads low, and it failed its check on films. For about 55 bulk oxide glasses at room temperature, it gave a median 0.8 of the measured value, and 0.65 to 1.1 for eight in ten. About a quarter of those were measured as diffusivities, which we multiplied by our own heat capacities. For 19 oxide and nitride films the median was 0.8 too, but that range was 0.5 to 1.6, and it predicted the changes between one laboratory's films no better than assuming none. In–Zn and In–Ga–Zn oxides read 0.45 to 0.75, and no oxide of Hf or Zr could be checked. Other temperatures are nearly unchecked, and the cold values can be much lower still, as Si₃N₄'s was at 100 K.", "numerical_tests": "In tests on three to fourteen oxide cells each, other k-points, a higher cutoff or HSE06 moved the value at 300 K by under 2%. Twice the atoms moved Al₂O₃'s by 2%, and SiO₂'s by −1 ± 8%. VASP's force constants, with our own sum, agreed within 3% in two cells.", "at_300_k_w_per_m_k": 1.11, "its_standard_error_over_the_cells": 0.03, "by_cell_at_300_k_w_per_m_k": {"1": 1.1, "2": 1.11, "3": 1.05, "4": 1.22, "5": 1.02, "6": 1.14}, "thermal_diffusivity_at_300_k_mm2_per_s": 0.486, "by_temperature_w_per_m_k": {"100 K": 0.468, "150 K": 0.704, "200 K": 0.881, "250 K": 1.01, "300 K": 1.11, "400 K": 1.23, "500 K": 1.31, "600 K": 1.35}}, "minimum_thermal_conductivity": {"method": "Cahill and Pohl's formula, for comparison, with the speeds of sound from Voigt's averages of VASP's r²SCAN+rVV10 elastic constants. For those a learned potential proposed how the ions follow a strain.", "known_error": "For about 75 oxides and nitrides, the value at 300 K was a median 1.0 times the measured one, and 0.7 to 1.6 for eight in ten. Such cells' Young's moduli average about a fifth under the measured ones, so the speeds are probably a tenth low.", "longitudinal_and_transverse_speeds_km_per_s": [7.0, 3.85], "at_300_k_w_per_m_k": 1.3, "at_high_temperature_w_per_m_k": 1.6}, "thermodynamics": {"method": "Our harmonic sums over the same r²SCAN+rVV10 modes of our DFT code, at constant volume.", "known_error": "They weren't checked against measurements. They leave out anharmonicity, expansion, the glass transition and the configurational entropy.", "heat_capacity_j_per_g_k": {"100 K": 0.217, "150 K": 0.365, "200 K": 0.492, "250 K": 0.596, "300 K": 0.679, "400 K": 0.797, "500 K": 0.87, "600 K": 0.917}, "vibrational_entropy_at_300_k_j_per_k_and_mole_of_atoms": 14.1, "zero_point_energy_mev_per_atom": 91.4}, "vibrations": {"method": "Our sums over the same harmonic r²SCAN+rVV10 modes and Allen–Feldman diffusivities of our DFT code, with the cells pooled. A participation ratio is 1 where all atoms share a mode's energy equally.", "known_error": "They weren't checked against measurements. In four cells of various glasses, VASP's wavenumbers agreed within about 5 cm⁻¹ (root mean square). So small a cell describes the lowest band poorly, and overstates a localised mode's participation ratio.", "columns": ["per cent of the modes", "their mean diffusivity in mm²/s", "per cent of the conductivity at 300 K", "their mean participation ratio at Γ", "per cent of the infrared intensity at Γ, by the Born charges of every cell"], "by_wavenumber_per_cm": {"0 to 100": [3.5, 1.037, 11.5, 0.29, 0.4], "100 to 200": [12.3, 0.639, 23.9, 0.41, 1.9], "200 to 300": [14.6, 0.529, 21.9, 0.46, 4.9], "300 to 400": [14.0, 0.465, 16.6, 0.48, 9.3], "400 to 500": [11.9, 0.405, 10.7, 0.45, 12.2], "500 to 600": [10.4, 0.338, 6.5, 0.39, 11.4], "600 to 700": [9.2, 0.308, 4.3, 0.33, 15.9], "700 to 800": [7.8, 0.262, 2.5, 0.26, 13.2], "800 to 900": [5.4, 0.207, 1.1, 0.15, 9.4], "900 to 1000": [4.7, 0.161, 0.5, 0.11, 7.9], "1000 to 1100": [4.1, 0.154, 0.3, 0.08, 8.2], "1100 to 1200": [1.9, 0.168, 0.1, 0.05, 5.3], "1200 to 1300": [0.1, 0.106, 0.0, null, 0.0]}}, "dielectric_response": {"method": "Perturbation theory in r²SCAN+rVV10 by our DFT code, on a shifted 2×2×2 mesh, with the ions' part from the harmonic modes at Γ. One soft mode can dominate that part in a cell, so these are medians over every cell.", "known_error": "These weren't themselves checked against measurements. In 356 oxide cells both constants were a median 2% above those of a method in VASP, whose static constant erred by about 25% against measured oxides. That one was 1.6 to 1.8 times too high for five of nine films with much La or Zr, and only 0.4 to 0.6 of the four highest measured constants, those of Nb₂O₅, SrTa₂O₆, LaLuO₃ and a bismuth borate.", "electronic_dielectric_constant": 2.93, "static_dielectric_constant": 8.68, "mean_born_charges_e": {"Al": 2.84, "O": -1.87, "Si": 3.26, "Zr": 4.59}}, "run_times": ["r²SCAN+rVV10 relaxation, perturbation theory with a field and Allen–Feldman sums in our DFT code, 6 runs (100 to 103 atoms): 350 to 457 s each on 16 vCPUs (AMD EPYC)."]}